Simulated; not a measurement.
{"formula": "Ba3Mg3In8", "space_group": "Immm", "property": "orbital make-up of the electronic states", "method": {"name": "r²SCAN, with Löwdin's projections of the states", "program": "our DFT code", "known_error": "In our tests on 61 crystals, our DFT code and VASP agreed within 0.05 eV on a centre and 1 point on a share nine times in ten, but another choice of orbitals often changes a share by 10 to 60% of itself, and typically moves a centre by 0.1 eV, or by 0.3 for an early metal's d and 0.7 for a metal's p."}, "notes": ["Our DFT code projects the states on free atoms' orbitals, made orthogonal by Löwdin's method, and our own script averages over energy, so counts and shares are approximate.", "A shell's centre is the mean energy of the middle 80% of its filled states, over all its element's atoms, and its marks are the means around their 10% and 90% points. Its count includes its share of the bonds, so a formally empty shell has one too.", "Energies are from the Fermi level, and states are counted down to −17 eV. A shell may have gaps between its marks, so its centre is a mean and needn't be a level. Weight in a distant band can pull a mark far out, and the centre too.", "Densities of states are of both spins, and are converged to about 5%, except beside narrow peaks and in dips. Those at the Fermi level are averaged over about 0.1 eV, so beside a steep edge they take in its tail.", "The rest of the states lies in shells that aren't named, such as most elements' outer s, or in no orbital, as between the atoms. Most metals' empty p shells aren't projected on, so their neighbours' counts and shares take in part of that weight.", "The empty d shell of Ba is projected on for the shares, and not for the counts.", "The d shell of Ba is wide enough to take in part of the neighbours' states, so its weight at the Fermi level can be too high.", "These states are calculated without spin–orbit coupling, which would split Ba 5p and In 5p."], "values": {"filled_shells": {"Ba 5p": {"electrons_per_atom": 6.0, "centre_eV": -13.9, "lower_mark_eV": -14.1, "upper_mark_eV": -13.4}, "In 5s": {"electrons_per_atom": 1.3, "centre_eV": -5.53, "lower_mark_eV": -7.7, "upper_mark_eV": -2.2}, "In 5p": {"electrons_per_atom": 2.6, "centre_eV": -2.37, "lower_mark_eV": -6.8, "upper_mark_eV": -0.6}}, "states_at_the_fermi_level_per_eV_per_atom": 0.3, "mean_states_per_eV_per_atom_in_ranges_from_the_fermi_level": {"−1.5 to 0 eV": 0.53, "−0.3 to 0 eV": 0.32, "0 to 0.3 eV": 0.34, "0 to 1.5 eV": 0.42}, "shares_at_the_fermi_level_percent": {"In 5p": 54, "Ba 5d": 25, "In 5s": 9, "the rest": 12}, "states_at_the_fermi_level_per_eV_per_atom_of_its_element": {"Ba 5d": 0.35, "In 5s": 0.048, "In 5p": 0.28}}, "structure": {"cell": {"a": 5.034, "b": 10.929, "c": 14.89}, "sites": [["Ba", "2a", 0, 0, 0], ["Ba", "4i", 0, 0, 0.298], ["Mg", "2d", 0.5, 0, 0.5], ["Mg", "4h", 0, 0.1918, 0.5], ["In", "8l", 0, 0.2831, 0.1407], ["In", "8l", 0, 0.3627, 0.3403]], "relaxed_in": "r²SCAN", "starting_structure": "a calculated one from the Alexandria database"}, "ground_state": {"method": "r²SCAN", "program": "our DFT code", "energy_above_hull_meV_per_atom": 30, "magnetic_order": "none"}, "notes_on_the_results": {"notes": ["Within 1.5 eV of the Fermi level the density of states, per eV and atom and averaged over about 0.1 eV, is highest (0.75) at −1.05 eV. It stays above half of that from −2.18 to −0.38 eV, which reaches beyond those 1.5 eV. Within 1.5 eV of the Fermi level it is lowest (0.30) at the Fermi level."]}, "run_times": {"this_property": ["Our DFT code, r²SCAN single point with density of states, 2 runs (14 atoms, 8×8×8 k-mesh, 14×14×14 k-mesh for the density of states): 85 s to 1.8 min each on 16 vCPUs (AMD EPYC).", "Of these, the runs added for the analysis of the shells (methods run: r²SCAN) used 23 vCPU-minutes.", "Of these, the runs added for the analysis of the Fermi level (methods run: r²SCAN) used 29 vCPU-minutes.", "A calculation may also rest on runs that weren't added for it."]}}